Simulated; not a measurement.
{"formula": "GdZnPO", "space_group": "R-3m", "property": "Mössbauer parameters", "of": {"nucleus": "155Gd"}, "method": {"name": "r²SCAN", "program": "dft", "known_error": "In our tests its isomer shifts missed 17 measured ones by 0.02 mm/s on average, of a range of 0.7."}, "notes": ["The parameters are for atoms at rest. Velocities are for the γ ray of 86.5 keV. The coupling is eQVzz, for the ground level's tabulated quadrupole moment Q of +1270 mb (Stone, IAEA, INDC(NDS)-0833, 2021).", "The isomer shift is against a source in SmPd₃, from the density at the nucleus by a straight line that is fitted to the measured shifts of 17 sites. Thirteen of those sites are in closely related silicides, and none is in an oxide. In our tests on three metals, Vzz was 0.4 to 1.6 times the measured one.", "Spin–orbit coupling is left out, which can move the gradients at and beside Gd. In our tests it moved some heavy elements' by next to nothing, and Bi's in Bi₂Se₃ by over half.", "The gradients are those of the magnetic state, whose order, uneven filling of the orbitals or slight distortion can give a site a gradient or an asymmetry that the structure's symmetry forbids.", "The remaining notes are on the crystal's structure and ground state.", "The gap in r²SCAN is typically 20 to 30% too narrow, by our tests.", "r²SCAN can choose the wrong magnetic order, or give one to a crystal that really has none."], "caution": "The crystal's structure or ground state is in some doubt; see the notes after the results.", "structure": {"cell": {"a": 3.91, "c": 30.517}, "sites": [["Gd", "6c", 0, 0, 0.1196], ["Zn", "6c", 0, 0, 0.3037], ["P", "6c", 0, 0, 0.387], ["O", "6c", 0, 0, 0.1946]], "relaxed_in": "r²SCAN", "starting_structure": "a calculated one from the Materials Project"}, "values": {"sites": {"Gd": {"isomer_shift_mm_per_s": 0.53, "quadrupole_coupling_mm_per_s": 0.21, "Vzz_1e21_V_per_m2": 0.47, "asymmetry": 0.02, "Vzz_axis": "along c (towards a neighbouring O)"}}}, "ground_state": {"method": "r²SCAN", "program": "dft", "energy_above_hull_meV_per_atom": 0, "magnetic_order": "antiferromagnetic"}, "notes_on_the_results": {"notes": ["No hyperfine field is given, since in our tests at Eu and Gd its contact part was 3 to 8 times the whole measured field.", "The remaining notes are on the crystal's structure and ground state.", "Learned potentials relaxed some other structures of this formula and put them higher, and DFT didn't calculate them, so one may still be lower."]}, "run_times": {"this_property": ["r²SCAN single point with electric field gradients (16 atoms, 196 k-points, spin-polarised): 19 s on 16 vCPUs (AMD EPYC)."]}}